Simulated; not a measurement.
{"material": "amorphous Ga₂₉Te₅₉S₁₂", "family": "selector and phase-change alloys", "design": {"base": "Te", "second": "S", "second_percent": 12, "third": "Ga", "third_percent": 29, "fourth": null, "fourth_percent": 0}, "nominal_atomic_percent": {"Ga": 29.0, "S": 12.0, "Te": 59.0}, "method": "One cell of this glass, which learned potentials quenched from the melt and DFT then relaxed. One cell's values scatter about the glass's. The melts were cooled under a load, which was chosen to bring six trial glasses near their measured densities. So fast a quench leaves more disorder than a real glass has, and the composition may really crystallise or unmix. The cells were relaxed in r²SCAN+rVV10 at one k-point, without spin, first by VASP and then more tightly by our DFT code, which moved this cell's atoms by up to 0.40 Å. The density, the neighbours, the spectrum and HSE06's levels are our DFT code's, of the cells as it left them. The moduli, the formation energy and any dielectric constant are VASP's, of the cells as VASP had left them. A cell counts as relaxed if no force is over 0.15 eV/Å. A learned potential proposes how the ions follow a strain or a field, and directions in which it slides are pinned. That can leave one cell's modulus a fifth too high. The moduli are Voigt's averages, an upper bound. Neighbours are counted within 0.4 Å of the sum of their covalent radii but not across four-membered rings, and their means are over the atoms. The mean bond length averages each kind of bond's median. The formation energy is from the elements' crystals and molecules, whose runs had their own cutoff and k-meshes, with no correction. The electrons' responses are plain r²SCAN's. The spectrum is our DFT code's, of independent electrons on a 2×2×2 mesh, with the empty bands raised by HSE06's shift. Tauc's line is fitted where α is 100,000 to 400,000 per cm. The index is at 1550 nm, from that spectrum alone. The index leaves out the defects' absorption, below the Tauc gap or under 0.25 eV in r²SCAN. From that cut up to the foot of the range of Tauc's fit, or to 0.2 eV above the cut if that is higher, ε₂ is capped by a curve of Tauc's form, (1 − cut/E)², which is scaled to meet the spectrum there, so that ε₂ falls to zero with no step. That shape is a choice. The cut, and the share of ε₂ that the cap keeps, are the whole glass's. A nearly gapless cell's index can be a fifth from the others'. The gap between a cell's HSE06 levels is left out where its gap at Γ in r²SCAN+rVV10 is under 0.25 eV, as such a cell may have a lower state with spin.", "check_against_measurements": {"summary": "Against measurements on chalcogenide films and glasses, this method's mean error, and its root-mean-square error in a change, were: density 3% low and 4% (32 cases, and 1 with no value); Young's modulus 14% low and 20% (32 cases); index 7% high and 11% (18 cases); dielectric constant κ 4% high and 24% (8 cases, and 2 with no value); Tauc gap 22% low and 29% (27 cases). Over amorphous materials of all sorts, they were 1% high and 2% for 50 bond lengths, and 1% high and 13% for 53 coordination numbers. Between like materials the Tauc gap did no better than predicting no change. There were too few cases to judge dielectric constant κ. No formation energy or thermal conductivity was compared. The check didn't have the cap on the spectrum, or our DFT code's relaxation, spectra and levels, so the errors with those are untested.", "properties": {"density": {"bar": "met", "least_change_taken_as_resolved": "10%"}, "Young's modulus": {"bar": "missed, with an error in a change of 20%, against a bar of 13% and 44% for predicting no change", "least_change_taken_as_resolved": "22%"}, "refractive index": {"bar": "missed, with an error in a change of 11%, against a bar of 3.5% and 22% for predicting no change", "least_change_taken_as_resolved": "13%"}, "mean bond length": {"bar": "missed, with an error in a change of 2.7% among films, against a bar of 2% and 22% for predicting no change", "least_change_taken_as_resolved": "4%"}, "mean coordination number": {"bar": "missed, with an error in a change of 13% (15% among films), against a bar of 10% and 69% for predicting no change", "least_change_taken_as_resolved": "17%"}}, "failed": {"Tauc gap, between like materials": "an error in a change of 29%, against a bar of 9% and 24% for predicting no change"}}, "atoms_in_the_cell": {"Ga": 28, "S": 12, "Te": 58}, "density_g_per_cm3": 5.03, "youngs_modulus_gpa": null, "mean_coordination": 2.939, "mean_bond_length_angstrom": 2.6, "formation_energy_ev_per_atom": -0.27, "refractive_index": 3.307, "tauc_gap_ev": 0.931, "bulk_modulus_gpa": null, "shear_modulus_gpa": null, "hse06_gap_between_levels_at_gamma_ev": null, "failures": ["It gave no response to a field. As VASP had left it, its gap in r²SCAN is under 0.25 eV, which is too narrow for a finite field."], "structure_from_the_learned_potential": {"cubic_cell_side_angstrom": 14.755, "positions_angstrom": {"Ga": [[4.48, 2.18, 14.488], [1.753, 0.554, 13.183], [5.417, 8.976, 0.324], [2.174, 3.918, 11.44], [10.175, 13.377, 10.411], [2.59, 6.727, 14.06], [11.494, 11.315, 13.642], [9.667, 10.163, 9.127], [9.589, 6.107, 9.01], [12.384, 14.733, 4.525], [1.879, 9.843, 1.192], [3.604, 12.189, 7.796], [12.541, 8.741, 6.647], [13.153, 14.595, 12.271], [14.07, 8.572, 13.284], [4.089, 12.425, 14.064], [0.351, 11.969, 13.606], [9.024, 10.335, 5.458], [10.301, 6.246, 4.846], [9.878, 1.635, 12.173], [1.87, 0.885, 8.486], [3.683, 7.083, 2.876], [11.151, 14.391, 0.923], [9.211, 14.067, 4.307], [1.291, 7.119, 10.345], [7.458, 7.711, 2.871], [5.982, 5.547, 0.268], [11.689, 12.29, 7.027]], "S": [[10.726, 14.191, 6.145], [13.212, 12.268, 12.311], [11.462, 0.46, 10.828], [10.759, 0.597, 2.986], [11.335, 10.501, 5.642], [14.577, 10.176, 0.194], [6.625, 7.434, 14.047], [11.393, 11.787, 9.29], [0.344, 0.551, 11.428], [3.206, 8.933, 14.306], [5.363, 8.704, 2.666], [3.723, 5.637, 1.018]], "Te": [[7.02, 5.125, 2.74], [1.593, 3.999, 4.881], [5.67, 14.468, 2.781], [3.044, 11.786, 5.242], [13.494, 2.257, 5.252], [1.675, 7.232, 7.742], [9.92, 4.739, 2.631], [2.833, 12.3, 1.609], [8.901, 2.507, 7.244], [7.652, 1.679, 10.828], [7.207, 7.196, 8.996], [5.35, 14.15, 7.47], [10.584, 6.82, 0.568], [5.669, 4.884, 9.002], [1.555, 8.461, 3.302], [0.64, 14.028, 0.562], [5.586, 10.499, 11.161], [14.163, 1.698, 8.061], [14.255, 12.722, 6.725], [4.365, 9.856, 8.731], [13.733, 12.615, 3.895], [8.209, 7.776, 5.43], [1.914, 14.197, 4.717], [0.043, 9.264, 10.928], [8.353, 9.661, 11.39], [10.659, 4.656, 7.053], [6.373, 3.56, 13.47], [0.344, 4.594, 7.835], [9.052, 0.141, 14.223], [11.428, 8.736, 13.074], [9.177, 12.3, 12.647], [8.096, 14.212, 9.181], [3.962, 5.513, 4.956], [12.738, 6.998, 4.786], [11.339, 8.128, 8.972], [8.169, 11.826, 3.496], [3.527, 2.323, 9.932], [6.496, 3.745, 6.66], [7.414, 1.192, 4.387], [4.322, 0.03, 12.924], [9.188, 5.428, 11.477], [0.02, 6.237, 14.164], [1.951, 3.062, 13.947], [0.198, 9.676, 7.176], [2.49, 11.616, 12.167], [3.534, 1.109, 6.348], [13.034, 1.09, 14.541], [9.386, 9.032, 1.743], [11.668, 11.928, 1.371], [3.514, 6.263, 11.616], [7.886, 11.179, 7.595], [6.349, 11.304, 14.542], [11.101, 3.849, 12.728], [12.887, 3.456, 2.453], [14.566, 4.876, 10.646], [1.599, 13.118, 9.187], [0.318, 5.08, 2.536], [3.998, 1.813, 2.254]]}}, "structure_relaxed_by_dft": {"cubic_cell_side_angstrom": 14.759, "positions_angstrom": {"Ga": [[4.569, 2.218, 14.472], [1.758, 0.695, 13.296], [5.41, 9.06, 0.259], [2.203, 4.006, 11.551], [10.184, 13.375, 10.336], [2.539, 6.878, 13.999], [11.5, 11.392, 13.573], [9.642, 10.171, 9.046], [9.624, 6.046, 8.924], [12.481, 14.646, 4.504], [1.847, 9.947, 1.13], [3.717, 12.153, 8.047], [12.449, 8.708, 6.52], [13.07, 14.662, 12.238], [14.056, 8.604, 13.177], [4.113, 12.57, 14.026], [0.29, 12.08, 13.559], [8.985, 10.353, 5.397], [10.18, 6.258, 4.737], [9.807, 1.639, 12.202], [1.436, 0.76, 9.286], [3.652, 7.246, 2.799], [11.142, 14.463, 0.941], [9.288, 14.104, 4.339], [1.317, 7.114, 10.293], [7.41, 7.757, 2.827], [5.931, 5.617, 0.228], [11.689, 12.229, 6.974]], "S": [[10.837, 14.195, 6.158], [13.22, 12.357, 12.213], [11.399, 0.494, 10.807], [10.873, 0.642, 3.041], [11.288, 10.495, 5.546], [14.582, 10.248, 0.067], [6.609, 7.492, 14.014], [11.408, 11.767, 9.235], [0.292, 0.8, 11.543], [3.189, 9.097, 14.224], [5.344, 8.825, 2.6], [3.682, 5.795, 0.953]], "Te": [[6.927, 5.136, 2.749], [1.968, 3.878, 4.8], [5.735, 14.393, 2.809], [3.17, 11.769, 5.494], [13.93, 1.957, 5.339], [1.758, 7.011, 7.712], [9.78, 4.769, 2.476], [2.817, 12.385, 1.567], [8.976, 2.404, 7.307], [7.561, 1.532, 10.898], [7.246, 7.151, 8.948], [5.151, 14.352, 7.96], [10.456, 6.694, 0.446], [5.745, 4.833, 9.107], [1.465, 8.518, 3.201], [0.579, 14.089, 0.557], [5.732, 10.451, 11.189], [13.895, 1.536, 8.234], [14.299, 12.402, 6.626], [4.387, 9.769, 8.853], [13.764, 12.489, 3.819], [8.112, 7.823, 5.381], [2.134, 14.192, 4.801], [14.734, 9.216, 10.774], [8.464, 9.623, 11.355], [10.623, 4.64, 6.896], [6.405, 3.651, 13.423], [0.331, 4.524, 7.841], [9.018, 0.169, 14.293], [11.436, 8.837, 13.022], [9.18, 12.337, 12.578], [8.168, 14.278, 9.028], [4.175, 5.591, 4.775], [12.619, 7.012, 4.623], [11.291, 8.136, 8.834], [8.282, 11.888, 3.415], [3.434, 2.348, 10.027], [6.466, 3.47, 6.87], [7.42, 1.139, 4.473], [4.282, 0.101, 12.818], [9.316, 5.47, 11.435], [0.002, 6.325, 14.17], [2.021, 3.171, 14.068], [0.146, 9.573, 7.002], [2.445, 11.556, 12.069], [3.056, 1.029, 6.898], [13.017, 1.148, 14.516], [9.435, 8.945, 1.696], [11.692, 11.992, 1.313], [3.534, 6.346, 11.618], [7.89, 11.262, 7.528], [6.346, 11.393, 14.506], [11.114, 3.812, 12.735], [13.181, 3.21, 2.668], [14.599, 4.858, 10.62], [1.551, 12.809, 9.525], [0.433, 5.003, 2.709], [4.059, 1.716, 2.197]]}}, "structure_as_vasp_had_left_it": {"cubic_cell_side_angstrom": 14.769, "positions_angstrom": {"Ga": [[4.557, 2.187, 14.513], [1.757, 0.662, 13.259], [5.401, 9.042, 0.274], [2.245, 3.965, 11.546], [10.202, 13.395, 10.379], [2.542, 6.844, 14.023], [11.523, 11.39, 13.601], [9.644, 10.183, 9.078], [9.637, 6.063, 8.975], [12.461, 14.677, 4.517], [1.854, 9.941, 1.132], [3.688, 12.141, 7.992], [12.445, 8.731, 6.546], [13.135, 14.682, 12.245], [14.068, 8.595, 13.201], [4.099, 12.537, 14.034], [0.312, 12.083, 13.557], [8.967, 10.363, 5.418], [10.176, 6.277, 4.781], [9.856, 1.649, 12.213], [1.66, 0.811, 8.969], [3.626, 7.235, 2.82], [11.165, 14.469, 0.932], [9.271, 14.119, 4.341], [1.357, 7.099, 10.321], [7.395, 7.756, 2.856], [5.926, 5.59, 0.271], [11.651, 12.248, 6.999]], "S": [[10.817, 14.225, 6.176], [13.227, 12.355, 12.232], [11.442, 0.503, 10.814], [10.852, 0.642, 3.036], [11.281, 10.514, 5.553], [14.594, 10.252, 0.069], [6.618, 7.466, 14.058], [11.418, 11.778, 9.264], [0.347, 0.7, 11.477], [3.185, 9.067, 14.231], [5.319, 8.825, 2.625], [3.665, 5.763, 0.983]], "Te": [[6.9, 5.139, 2.801], [1.854, 3.854, 4.798], [5.723, 14.376, 2.826], [3.139, 11.801, 5.428], [13.818, 2.054, 5.316], [1.81, 7.047, 7.728], [9.776, 4.753, 2.537], [2.833, 12.37, 1.581], [8.942, 2.45, 7.259], [7.606, 1.587, 10.903], [7.27, 7.19, 9.021], [5.235, 14.285, 7.885], [10.444, 6.67, 0.485], [5.729, 4.878, 9.088], [1.432, 8.505, 3.196], [0.603, 14.088, 0.558], [5.717, 10.453, 11.189], [14.021, 1.557, 8.188], [14.276, 12.424, 6.673], [4.389, 9.772, 8.828], [13.762, 12.519, 3.846], [8.093, 7.831, 5.42], [1.97, 14.198, 4.858], [0.002, 9.196, 10.8], [8.463, 9.633, 11.387], [10.64, 4.659, 6.938], [6.413, 3.621, 13.487], [0.334, 4.587, 7.796], [9.039, 0.18, 14.296], [11.444, 8.827, 13.058], [9.194, 12.343, 12.611], [8.198, 14.314, 9.061], [4.1, 5.549, 4.795], [12.616, 7.032, 4.65], [11.31, 8.154, 8.873], [8.276, 11.891, 3.422], [3.529, 2.351, 10.024], [6.489, 3.648, 6.79], [7.395, 1.13, 4.501], [4.306, 0.078, 12.853], [9.323, 5.466, 11.478], [14.767, 6.289, 14.159], [2.014, 3.139, 14.059], [0.132, 9.615, 7.015], [2.461, 11.588, 12.059], [3.276, 1.075, 6.72], [13.052, 1.143, 14.534], [9.434, 8.934, 1.73], [11.693, 11.995, 1.335], [3.569, 6.316, 11.649], [7.902, 11.295, 7.556], [6.346, 11.367, 14.501], [11.156, 3.823, 12.767], [13.04, 3.296, 2.627], [14.653, 4.834, 10.604], [1.556, 12.895, 9.43], [0.358, 5.009, 2.663], [4.036, 1.69, 2.231]]}}, "notes_on_the_results": {"why_null": "Values of hse06_gap_between_levels_at_gamma_ev that aren't known to be sound are left out. Values of youngs_modulus_gpa, bulk_modulus_gpa and shear_modulus_gpa that aren't known to be sound are left out."}, "run_times": ["melt and quench on a learned NEP in LAMMPS, and an anneal on PET-MAD-S 1.6, 6 runs (98 to 102 atoms): 974 to 1,179 s each on 4 vCPUs (AMD EPYC).", "r²SCAN+rVV10 relaxation in our DFT code, 6 runs (98 to 102 atoms): 129 to 278 s each on 8 vCPUs (AMD EPYC, Intel Xeon).", "r²SCAN optical spectrum and HSE06 levels in our DFT code, 6 runs (98 to 102 atoms): 115 to 226 s each on 16 vCPUs (AMD EPYC, Intel Xeon)."]}